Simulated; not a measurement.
{"formula": "Rb2YbMgBi2", "space_group": "P-4m2", "property": "refractive index and optical absorption", "method": {"name": "r²SCAN+rVV10 by independent particles, moved to HSE06's gap, without excitons, local fields, phonons or spin–orbit coupling", "program": "dft"}, "notes": ["The remaining notes are on the crystal's structure and ground state.", "r²SCAN binds trivalent Yb too weakly, by about 0.6 eV for each Yb atom beyond its usual error, and divalent YbCl₂ by 0.4, in our tests against measurement.", "r²SCAN puts ytterbium's filled 4f states too high, so the real gap may be much wider than r²SCAN's.", "With spin–orbit coupling a gap in r²SCAN+rVV10 is usually too narrow, so it needn't be nearer the real one than the gap without."], "caution": "Some of these results are doubtful; see the notes after them.", "values": {"refractive_index_at_589_nm": null, "onset_of_direct_absorption_at_1_per_μm_eV": null}, "structure": {"cell": {"a": 5.128, "c": 8.686}, "sites": [["Rb", "2g", 0, 0.5, 0.3571], ["Yb", "1a", 0, 0, 0], ["Mg", "1b", 0.5, 0.5, 0], ["Bi", "2g", 0, 0.5, 0.7991]], "relaxed_in": "r²SCAN+rVV10", "starting_structure": "a calculated one from the Open Quantum Materials Database"}, "ground_state": {"method": "r²SCAN+rVV10", "program": "dft", "energy_above_hull_meV_per_atom": 0, "magnetic_order": "none"}, "notes_on_the_results": {"notes": ["The unshifted direct gap is under 0.15 eV. The dipoles grow as one over that gap, and a shift doesn't shrink them, so the absorption near the edge can be far too high. So none of the figures in these notes is given as a value.", "Optical spectrum by independent particles, in the DFT code with r²SCAN+rVV10, without excitons, local fields, phonons or spin–orbit coupling. Every transition is moved up by 0.95 eV, which makes the least direct gap 1.09 eV, as in HSE06. The band gap in HSE06 is 1.05 eV, and without phonons nothing is absorbed between the two.", "The transition across r²SCAN+rVV10's least direct gap, at Γ, is weak: its Kane energy 2|p|²/m is 0.02 eV, as a mean over polarisations (0.02 across c and 0.01 along c). That is summed over the 5 transitions within about 0.03 eV of the lowest. The first one at that point whose mean Kane energy is 1 eV or more lies 1.52 eV higher.", "Averaged over polarisations, absorption reaches 1 per μm (10⁴ cm⁻¹) at 1.12 eV, which is 0.07 eV above the band gap of 1.05 eV, and 10 per μm at 1.44 eV. At 589 nm (2.10 eV) it is 13 per μm.", "Some polarisation reaches 1 per μm at 1.11 eV, and at 1.40 eV all of them do, a spread of 0.30 eV. By axis, it is first reached at 1.11 eV across c and 1.40 eV along c. In between, the strongest absorption falls back to 0.95 per μm, at 1.37 eV.", "Up to 8 eV, the mean ε₂, smoothed by 0.1 eV, has peaks of 4.0 at 1.5 eV and 14 at 4.1 eV.", "With the ions held, the mean permittivity is 7.67 in the static limit, for a long-wave index of 2.77 and a birefringence of 0.123. At 589 nm the mean refractive index is 2.63 (2.65 across c and 2.62 along c), with a birefringence of 0.027. That photon's energy lies above the direct gap, so the index there is the real part of a complex one, and can change fast with the wavelength. The mean index doesn't rise from 656 nm to 486, where it is 2.84 and 2.82, so it has no Abbe number.", "Sunlight (AM1.5G) offers 45.5 mA/cm² above the band gap of 1.05 eV, of which a film 500 nm thick on a mirror, with no reflection at its front, absorbs 39.9. With only the radiative loss of a perfect absorber with that gap, the film's efficiency would be 27.9%.", "The shift exceeds the gap that it corrects, so the strength of the absorption near the edge is uncertain. With Bi, spin–orbit coupling could lower the edge by anything from almost nothing to about 1.2 eV, and no value from this spectrum is corrected for that. If p, d or f levels of Bi form a band edge, spin–orbit coupling mixes them, which can brighten a weak or forbidden transition, though not one that parity forbids, and can shrink the spread between polarisations. r²SCAN+rVV10 misplaces the f levels of Yb, so the transitions from or to them are unreliable.", "The remaining notes are on the crystal's structure and ground state.", "Spin–orbit coupling takes the ground state's density of states at the Fermi level from 0.00 to 2.16 per eV per atom."], "on_the_method": {"known_error": "Our tests don't cover a spectrum that fails its checks."}}, "run_times": {"this_property": ["HSE06 single point with band energies (6 atoms, 64 k-points, bands at 2 k-points): 76 s on 16 vCPUs (Intel Xeon).", "r²SCAN+rVV10 single point with independent-particle optics (6 atoms, 150 k-points, 75-point k-mesh for the optics, 85 bands, k·p interpolation between the k-points): 58 s on 4 vCPUs (Intel Xeon).", "r²SCAN+rVV10 single point with independent-particle optics (6 atoms, 150 k-points, 1 k-point for the optics, 14 empty bands): 46 s on 4 vCPUs (Intel Xeon).", "Together these used 27 vCPU-minutes."]}}